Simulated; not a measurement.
{"film": "TiSi", "face": "TiSi(210)", "precursor": "TiI4", "co_reactants": ["SiH2I2"], "about": "A calculated cycle of thermal atomic layer deposition (ALD), in growth on one face of the film itself, so it says nothing of nucleation on another material. Its values are calculated, and use a measurement only where they say so. The precursor and the process may never have been tried, and volatility wasn't calculated. * marks an adsorbed species, (g) a gas and (s) a solid. Formulas show which atoms are joined, and no multiple bonds.", "caveat": "In rev-vdW-DF2's tests of this slab with Cl, CO and an adatom, a finer k-mesh than the energies' moved an energy of adsorption by up to 0.005 eV (0.3%), a wider cell (where the site was the same) by 0.006 eV (0.4%), and more held layers by 0.03 eV (1.6%), where the percentages are of those energies' mean size.", "series": ["Thermal ALD on TiSi(210) with SiH2I2, in which the metal's precursor changes", "Thermal ALD on TiSi(210) from TiI4, in which the co-reactant changes", "Thermal ALD from TiI4 and SiH2I2, in which the film or its face changes"], "conditions": "TiI4 at 10 Pa for 2 s, then SiH2I2 at 100 Pa for 10 s, each followed by 5 s in vacuum.", "method": {"slab": "The slab was cut from the crystal at rev-vdW-DF2's lattice (a = 6.520, b = 3.632, c = 4.994 Å), and is 8.2 Å thick, with its lowest 56% of atoms held and Si outermost. In rev-vdW-DF2 it had the lowest surface energy of 38 endings of 9 low-index faces that aren't polar, each in its smallest cell, at chemical potentials midway between those of the film's equilibria with its two neighbouring solids.", "dft": "Plane-wave PAW DFT in our DFT code. Each adsorbed fragment and each step was calculated alone on a slab about 11 to 14 Å wide. Learned potentials proposed poses and paths, and rev-vdW-DF2 gave the structures and the adsorbates' harmonic vibrations. r²SCAN+rVV10, optB88-vdW and RPBE are single points on those. optB88-vdW is close kin to rev-vdW-DF2, so their agreement shows little. RPBE has no dispersion, and can leave a molecule unbound on those structures, which acts as a false barrier to its landing, so its kinetics means little for bulky precursors.", "network": "The steps were listed by rule: the loss of each ligand, the scissions of small fragments, chosen transfers of H and of ligands, and the ways to volatile products. A step outside that list may be faster. A metal complex or silane that any of our cycles doses is taken only in the pose in which it lands, even where a step makes it on the face. Some have a form that is lower by 0.2 to about 2 eV, so such a step can be far too slow.", "rates": "Harmonic transition-state theory, on the adsorbates' own modes less a saddle's lowest, with those under 50 cm⁻¹ raised to that, and ideal gases with their full entropy. There's no tunnelling, and equivalent paths count once. Diffusion and a molecule's landing in its adsorbed state are assumed to have no barrier. An atom joins or leaves a solid, with no barrier, as a bare adatom. On a flat face a lone one usually lies well above the solid, so the last ligand may leave more easily at a real step or island. A metal atom can also do so with one of the face's O, as at a kink, and in a further run with one halogen. Either can give etching, which may or may not be real. Where DFT's layers of a compound film's own elements, or of Al or Zn, gather into islands, atoms also pass straight between those and the solids, which can speed etching as well as growth, though a step's values are a lone adatom's. Other atoms first have to leave theirs.", "simulation": "Our own mean-field rate equations, with 15 sites a nm² and nothing fitted to measurements, ran from the clean face for up to 100 cycles. Residues can go on building up for thousands, so even a growth that isn't marked as still changing may later fall, or stop. By-products never return, one with a metal, Si or B but no C or H leaves no faster than its vapour pressure in that functional allows (where it isn't also a reactant, and the calculated solids and 100 Pa of O2 can make it up; RPBE's is often many powers of ten above the others', and can give false etching), and the face keeps its structure. In a cycle, residues stay on top and block the face, and a solid that their chemical potentials favour is only noted. The precursor was also run by itself, on the steps that all its cycles on this face share, and once more with its metal's carbides, nitrides, oxides and phosphides free to grow and one atomic layer of the film within reach. Any carbon of its own can also become graphite, with no barrier, in a third such run, and in no other. In those three its own O, and its N except on a nitride, are crowded as its other fragments are. No other solid has a surface of its own, so the model can miss the growth of an oxide that ends a real window. The cycles ended sooner only where they repeated exactly, or were very slow to integrate. Any others are marked as still changing if their deposit varied by over 5% plus 0.005 atoms a nm² in the last 30, unless they swing. A swing's mean can depend on the time steps. The metal and each calculated compound of the film's two elements can grow, with no barrier to nucleation or to mixing, though a bare metal atom reaches a compound only through its pure solid, and one atomic layer of the earlier film can react in each cycle, or in the whole of a reactant's run by itself. Many windows rest on that depth. Si or B that nothing takes up stays adsorbed, so its dose limits itself by assumption. Bare foreign adatoms that are under 1e-20 a site name no solid, unless the face also holds islands of them, or bare carbon chains. A gas whose solids weren't calculated is assumed to have another halide's vapour pressure: TiI3 takes TiBr3's. In rev-vdW-DF2 at 300 °C, 37 pairs of one metal's like chlorides, bromides and iodides, of which at least one was under 100 Pa, differed by a mean 0.8 powers of ten (6% of the free energy of vaporisation), and Mo's and Rh's fluorides by up to 4.", "crowding": "A fragment's binding weakens as in DFT's layers of it, or of one with the same two or more atoms other than H, and steeply beyond the densest, which a small cell can make too sharp for a large ligand. Any other, and NH3, is raised by the layer's spreading pressure times its van der Waals footprint, and if it's volatile by at most its binding. Any attraction in DFT's layers is left out, unless single atoms gather into islands. A gas with a calculated vapour pressure counts as volatile above 1e-4 Pa, a sharp switch that can itself start or stop the growth. Only this cycle's own layers lend their curves, so another cycle on this face may crowd the same fragment differently. A molecule that may lie on top of the layer takes almost no room, so one that evaporates slowly can pile up past a layer. A metal complex's saddle is raised as its reactants are, and any other by the mean of its two sides. There are no hydrogen bonds between unlike species, so NH3 and H2O are hindered too much. In 5678 of our rev-vdW-DF2 calculations of a fragment or a saddle in a layer of another, made after this rule was chosen, the mean rise was 0.52 eV, and 0.80 eV by this rule, whose mean error was 0.50 eV (77% of the rises' mean size). 40% of those layers were of O, CO, Cl or F, and 75% on pure metals. A full layer can jam, since a step's products need their whole size in it, which can give a false lack of growth. Growth can be very sensitive to those sizes: making one residue 7% smaller cut one cycle's a hundredfold, and giving fragments that differ only in H their own sizes, in place of one, moved some onsets by over 200 K, in several functionals alike. The model also assumes that H crowds only H, that bare metal atoms crowd only each other, that a co-reactant's own O, N, halogen, Si, B, Al or Zn species crowd only each other (but for O beside a halide or oxide precursor), and that all the rest crowd each other. In DFT's layers those groups do crowd each other. The assumption stands in for a real layer's defects and for reactions on top of it, so the groups' amounts can add up to more than a real face holds. One further run has a single group."}, "checks_against_measurements": ["This model missed our pass mark against published processes (70% of each outcome right, and temperatures within 50 K, better than guessing their median and 75% in order). So did an earlier version, whose cases guided its changes. It ran at its own doses, on flat faces, and is fitted to no case, but wasn't built blind to any. Growth counted, self-limited or not, at any temperature that the paper tried, unless one foreign solid stayed favoured. The figures are rev-vdW-DF2's. Its new cases are too few for a pass. Of 6 processes that grew the metal, it grew it in 3, but all of those are just old cases with one more dose. In 6 that grew an oxide or a nitride, it grew no metal, but nothing else either. For 7 precursors, its temperatures of decomposition were a mean 219 K from the published ones (42% of the absolute temperature; +162 K with its sign), or 120 K (23%; +40 K) if their carbon can become graphite, against 85 K for guessing their median. Many of the published ones are only upper bounds, and one is disputed. On the old cases, which are no test of the changes, it grew the metal in 19 of the 24 that did (RPBE in 4, and rev-vdW-DF2 in 2 if every adsorbate crowds every other), and wrongly in 3 of the 11 that didn't. It was off by 78 K (16%; +58 K) in 18 lowest reported temperatures of growth, against 47 K for guessing, and by 267 K (50%; +255 K) in 8 of decomposition, or 126 K (24%; +37 K) with graphite, against 86 K. Temperatures outside 50 to 650 °C count as those ends, and without graphite 9 of the 15 precursors didn't decompose below 650 °C. Most of the processes that grew the metal burn the ligands of Ru, Rh or Ir, and none confirms the model's growth from a chloride, or of a silicide or an aluminide.", "The model also missed our pass mark on published processes for Co, Cu, Ni, Pt, W and four nitrides, with no silicide or aluminide among them. They were listed beforehand, but the model was then changed after runs on closely related cycles, and a few weren't calculated. In rev-vdW-DF2 it grew the metal in 13 of 15 that did (7 if every adsorbate crowds every other, and 4 in RPBE), though two of those were only a Cu precursor's own decomposition. The count stayed at 13 until more of nitrogen's steps were added, which made it 14, but that came after these results had been seen, so the gain is no test. It grew the metal in just 2 of 12 more that had been set aside as poorer tests. It grew a conducting nitride in 2 of 10 that did, and only from 450 °C. Of 28 that gave an oxide, another nitride or nothing, it wrongly grew the conductor in 11 (4 with that crowding), and nothing in 14. With O₂ or O₃ as the only co-reactant, all 12 processes of Co, Cu, Ni and W really gave oxides, but it gave the metal in 7. It was off by a mean 122 K (23% of the absolute temperature; +89 K with its sign) in 11 lowest reported temperatures of growth, most of all on the nitrides, against 79 K for guessing their median. In 11 temperatures of decomposition, many only bounds and none on Cu or Ni, it was off by 264 K (51%; +264 K), or 135 K (26%; +84 K) with graphite, against 66 K. Those figures count as 650 °C the 2 that didn't grow below that, and the 7 that didn't decompose (1 with graphite).", "Against the tabulated enthalpies of 26 whole reactions of 12 precursors (halides, carbonyls and RuO₄), for each molecule of precursor, the mean absolute error was 1.57 eV (47% of the mean size) in rev-vdW-DF2, 1.59 (47%) in r²SCAN+rVV10, 1.94 (57%) in optB88-vdW and 1.76 (52%) in RPBE. Every one was too far uphill in every method, so the methods' spread doesn't show this error. VASP repeated three of them in all but RPBE, and was a further 0.05 to 0.36 eV uphill (2% to 13% of the error). In rev-vdW-DF2, 93 differences between them of over 0.3 eV (5.1 on average) were 15% off, and 95% had the right sign. So rev-vdW-DF2 missed our pass mark (0.5 eV and 15%). For 3 that burn two precursors' ligands, the mean absolute error was 5.53 eV (8.9% of the mean size) in rev-vdW-DF2, 4.46 (7.1%) in r²SCAN+rVV10, 5.67 (9.1%) in optB88-vdW and 4.88 (7.8%) in RPBE. So rev-vdW-DF2 missed our pass mark (the same).", "Against 15 barriers of small molecules on Ru, Rh, Ir and NiAl, derived from measurements (three are those of functionals that match molecular beams, one of them RPBE), the mean absolute error was 0.41 eV (46% of the mean size) in rev-vdW-DF2, 0.50 (55%) in r²SCAN+rVV10, 0.35 (39%) in optB88-vdW and 0.16 (18%) in RPBE. On average rev-vdW-DF2 put the 7 from the gas 0.56 eV (77%) too low, the 5 splittings on the surface 0.29 eV (31%) too low and the 3 recombinations 0.28 eV (22%) too high. In rev-vdW-DF2, 29 differences between them of over 0.2 eV (0.87 on average) were 58% off, and 86% had the right sign. So rev-vdW-DF2 missed our pass mark (0.2 eV and 25%, with differences under 50% off and 85% right in sign). RPBE met it. Trends between faces are barely tested. No measured case had a halogen, a precursor or a large ligand, or was on Mo or a silicide.", "Against 9 binding energies of H, O and small molecules on Ru, Rh and Ir, derived from measurements, the mean absolute error was 0.33 eV (29% of the mean size) in rev-vdW-DF2, 0.49 (43%) in r²SCAN+rVV10, 0.33 (29%) in optB88-vdW and 0.29 (25%) in RPBE. In rev-vdW-DF2, all of them were too strong. RPBE's error is mostly that of NH₃ and two alkanes, which it binds too weakly or not at all. In rev-vdW-DF2, 7 differences between them of over 0.2 eV (0.61 on average) were 25% off, and 100% had the right sign. So rev-vdW-DF2 missed our pass mark (0.2 eV and 25%, with differences under 50% off and 85% right in sign). Trends between faces are barely tested. No measured case had a halogen, a precursor or a large ligand, or was on Mo or a compound."], "this_network": {"fragments": 25, "steps": {"with a saddle": 25, "with no saddle on their lowest proposed path": 6, "dropped, since a fragment of theirs falls apart by itself": 2}, "layers": 6}, "how_steps_are_given": "Each functional's list is the reaction energy and the barrier (electronic, in eV), and log10 of the rate constant per second at 200, 300 and 400 °C. All are for the bare face, and count from reactants that lie apart, so crowding changes them. A rate is the constant times each reactant's coverage, and a landing's is for one site at its dose's pressure. The bonds and the prefactor are rev-vdW-DF2's, and the prefactor goes with the electronic barrier at 300 °C. The lists of fastest steps rank only scissions, chosen transfers and desorption, and not additions or most other reverse steps, which may be faster.", "cycle": {"simulation": "rev-vdW-DF2's at 550 °C", "outcome": "self-limited growth, off the film's composition", "its last cycle's balance for each Ti atom, to two figures, without traces but with side reactions, which an endless supply of gas can make huge": "87 TiI4(g) + 91 SiH2I2(g) → TiSi2(s) + 86 TiI3(g) + 23 SiI4(g) + 4.4 SiHI3(g) + 61 SiI2(g) + 0.1 SiH3I(g) + 80 H2(g) + 8.2 I2(g) + 17 HI(g) + 8.9 I(g)", "route": "One closed route along that cycle's net flows, for one unit of TiSi2. Others run beside it, so its net reaction needn't be the balance.", "net": {"reaction": "TiI4(g) + 6 SiH2I2(g) → TiSi2(s) + 4 SiI4(g) + 6 H2(g)", "electronic energy, and free energy at 200, 300 and 400 °C with each gas at 1 bar, in eV": {"rev-vdW-DF2": [-0.24, -1.24, -1.41, -1.59], "r²SCAN+rVV10": [0.14, -0.86, -1.03, -1.21], "optB88-vdW": [0.3, -0.7, -0.87, -1.05], "RPBE": [0.87, -0.12, -0.29, -0.48]}, "agreement": "The functionals agree on the sign at 300 °C, where they differ by up to 1.12 eV, or 124% of its mean size.", "by_other_methods": {"about": "Enthalpy at 298 K, partly from measurement. The gases and the solid's free atoms are in each method, in Gaussians, with rev-vdW-DF2's vibrations. The atoms condense by their elements' measured enthalpies of sublimation (CRC Handbook, 2000), and a compound forms from its elements in rev-vdW-DF2. It has no spin–orbit coupling, whose lowering of a heavy atom would put deposition further downhill. No rate or simulation uses it. Against the tabulated enthalpies of 12 reductions of gaseous halides and oxides by H₂, the mean absolute error was 0.46 eV (20% of the mean size) in ωB97M-V, 0.55 (23%) in ωB97M(2) and 0.35 (15%) in CCSD(T). So ωB97M-V missed our pass mark (0.5 eV and 15%). On the 26 reactions by which the slabs' methods were checked, the mean absolute error was 0.72 eV (21% of the mean size) in ωB97M-V, 0.85 (25%) in ωB97M(2) and 0.32 (9.4%) in CCSD(T). On the 3 that burn ligands, the mean absolute error was 1.68 eV (2.7% of the mean size) in ωB97M-V, 1.68 (2.7%) in ωB97M(2) and 0.32 (2.1%) in CCSD(T) (on the 1 that gave a value). No scored case had Rh or Ir.", "enthalpy_at_25_°C_eV": {"CCSD(T)": -0.69, "ωB97M-V": -1.24, "ωB97M(2)": -0.43}}}, "doses": [{"dose": "TiI4", "sum": "TiI4(g) + Si* → TiSi(s) + 4 I*", "steps": [{"step": "TiI4(g) → TiI4*", "rev-vdW-DF2": [-3.12, 0.0, 3.5, 3.5, 3.5], "r²SCAN+rVV10": [-3.07, 0.0, 3.5, 3.5, 3.5], "optB88-vdW": [-3.03, 0.0, 3.5, 3.5, 3.5], "RPBE": [-1.05, 0.0, 3.5, 3.5, 3.5]}, {"step": "TiI4* → TiI3* + I*", "rev-vdW-DF2": [-0.17, 0.02, 12.2, 12.2, 12.3], "r²SCAN+rVV10": [-0.25, 0.02, 12.2, 12.2, 12.3], "optB88-vdW": [-0.19, 0.02, 12.2, 12.2, 12.3], "RPBE": [-0.34, 0.02, 12.2, 12.3, 12.3], "bonds_at_the_saddle": "Ti–I 3.19 Å", "log10_prefactor": 12.4}, {"step": "TiI3* → TiI2* + I*", "rev-vdW-DF2": [0.55, 0.55, 7.1, 8.0, 8.7], "r²SCAN+rVV10": [0.63, 0.63, 6.4, 7.4, 8.2], "optB88-vdW": [0.56, 0.56, 7.3, 8.3, 8.9], "RPBE": [0.46, 0.46, 8.2, 8.9, 9.4], "bonds_at_the_saddle": "Ti–I 4.61 Å", "log10_prefactor": 12.8}, {"step": "TiI2* → TiI* + I*", "rev-vdW-DF2": [0.98, 0.2, 2.4, 4.0], "r²SCAN+rVV10": [0.88, 1.14, 0.8, 2.9, 4.4], "optB88-vdW": [0.98, 1.18, 0.4, 2.6, 4.1], "RPBE": [0.99, 1.25, -0.4, 1.9, 3.6], "bonds_at_the_saddle": "Ti–I 4.50 Å", "log10_prefactor": 12.9}, {"step": "TiI* → Ti* + I*", "rev-vdW-DF2": [1.01, 1.01, 2.1, 3.8, 5.1], "r²SCAN+rVV10": [1.16, 1.16, 0.8, 2.8, 4.2], "optB88-vdW": [1.04, 1.04, 2.0, 3.8, 5.1], "RPBE": [1.16, 1.16, 0.7, 2.9, 4.4], "bonds_at_the_saddle": "Ti–I 5.02 Å", "log10_prefactor": 12.7}, {"step": "Ti* → Ti(s)", "reaction_energy_eV": {"rev-vdW-DF2": -1.12, "r²SCAN+rVV10": -0.99, "optB88-vdW": -1.12, "RPBE": -1.08}}, {"step": "1/2 Ti(s) + Si* → 1/2 TiSi2(s)", "times": "2", "reaction_energy_eV": {"rev-vdW-DF2": -1.04, "r²SCAN+rVV10": -1.15, "optB88-vdW": -0.98, "RPBE": -1.05}}, {"step": "TiSi2(s) → TiSi(s) + Si*", "reaction_energy_eV": {"rev-vdW-DF2": 0.32, "r²SCAN+rVV10": 0.33, "optB88-vdW": 0.24, "RPBE": 0.34}}]}, {"dose": "SiH2I2", "sum": "TiSi(s) + 6 SiH2I2(g) + 4 I* → TiSi2(s) + 4 SiI4(g) + 6 H2(g) + Si*", "steps": [{"step": "SiH2I2(g) → SiH2I2*", "times": "6", "rev-vdW-DF2": [-2.08, 0.0, 4.7, 4.6, 4.6], "r²SCAN+rVV10": [-2.03, 0.0, 4.7, 4.6, 4.6], "optB88-vdW": [-2.01, 0.0, 4.7, 4.6, 4.6], "RPBE": [-0.77, 0.0, 4.7, 4.6, 4.6]}, {"step": "SiH2I2* → SiHI2* + H*", "times": "4", "rev-vdW-DF2": [-0.22, 0.27, 10.7, 11.1, 11.4], "r²SCAN+rVV10": [-0.12, 0.25, 11.0, 11.3, 11.6], "optB88-vdW": [-0.25, 0.31, 10.3, 10.8, 11.1], "RPBE": [-0.13, 0.17, 11.8, 12.1, 12.2], "bonds_at_the_saddle": "Si–H 1.98 Å", "log10_prefactor": 13.5}, {"step": "SiH2I2* → SiH2I* + I*, with no saddle by assumption", "times": "2", "note": "Many starts of SiH2I2* fell apart as they relaxed on the learned potential PET-MAD, so the simulation lets it split and rejoin with no saddle, beside any path that has one. DFT didn't test that.", "reaction_energy_eV": {"rev-vdW-DF2": -0.34, "r²SCAN+rVV10": -0.32, "optB88-vdW": -0.36, "RPBE": -0.3}}, {"step": "SiHI2* → SiI2* + H*", "times": "4", "rev-vdW-DF2": [0.05, 7.7, 8.7, 9.4], "r²SCAN+rVV10": [0.05, 0.46, 8.9, 9.7, 10.3], "optB88-vdW": [0.17, 0.68, 6.7, 7.8, 8.7], "RPBE": [0.21, 0.48, 8.7, 9.5, 10.1], "bonds_at_the_saddle": "Si–H 1.91 Å", "log10_prefactor": 13.8}, {"step": "SiH2I* → SiH2* + I*", "times": "2", "rev-vdW-DF2": [-0.07, 0.08, 11.4, 11.6, 11.7], "r²SCAN+rVV10": [-0.07, 0.09, 11.3, 11.4, 11.6], "optB88-vdW": [-0.05, 0.08, 11.4, 11.5, 11.6], "RPBE": [0.0, 0.16, 10.6, 10.8, 11.1], "bonds_at_the_saddle": "Si–I 3.67 Å", "log10_prefactor": 12.2}, {"step": "SiI2* + I* → SiI3*", "times": "4", "note": "In DFT further bonds parted beyond its top.", "rev-vdW-DF2": [0.44, 0.48, 7.2, 8.1, 8.7], "r²SCAN+rVV10": [0.47, 0.51, 6.9, 7.8, 8.5], "optB88-vdW": [0.26, 0.3, 9.1, 9.7, 10.1], "RPBE": [0.23, 0.28, 9.3, 9.8, 10.2], "bonds_at_the_saddle": "Si–I 3.28 Å", "log10_prefactor": 12.3}, {"step": "SiI3* + I* → SiI4*, with no saddle by assumption", "times": "4", "note": "Many starts of SiI4* fell apart as they relaxed on the learned potential PET-MAD, so the simulation lets it split and rejoin with no saddle, beside any path that has one. DFT didn't test that.", "reaction_energy_eV": {"rev-vdW-DF2": 0.25, "r²SCAN+rVV10": 0.29, "optB88-vdW": 0.31, "RPBE": 0.51}}, {"step": "SiI4* → SiI4(g)", "times": "4", "rev-vdW-DF2": [2.93, 2.93, -14.2, -9.0, -5.3], "r²SCAN+rVV10": [2.64, 2.64, -11.1, -6.4, -3.1], "optB88-vdW": [2.97, 2.97, -14.7, -9.3, -5.6], "RPBE": [0.8, 0.8, 8.4, 9.7, 10.6], "log10_prefactor": 16.8}, {"step": "SiH2* → SiH* + H*", "times": "2", "rev-vdW-DF2": [0.24, 0.61, 7.6, 8.7, 9.4], "r²SCAN+rVV10": [0.31, 0.66, 7.2, 8.3, 9.1], "optB88-vdW": [0.26, 0.64, 7.3, 8.4, 9.2], "RPBE": [0.34, 0.63, 7.5, 8.6, 9.3], "bonds_at_the_saddle": "Si–H 2.12 Å", "log10_prefactor": 14.1}, {"step": "SiH* → Si* + H*", "times": "2", "rev-vdW-DF2": [-0.08, 0.28, 10.8, 11.2, 11.5], "r²SCAN+rVV10": [-0.12, 0.32, 10.4, 10.9, 11.3], "optB88-vdW": [-0.01, 0.36, 9.9, 10.5, 10.9], "RPBE": [-0.06, 0.32, 10.3, 10.8, 11.2], "bonds_at_the_saddle": "Si–H 2.03 Å", "log10_prefactor": 13.7}, {"step": "TiSi(s) + Si* → TiSi2(s)", "reaction_energy_eV": {"rev-vdW-DF2": -0.32, "r²SCAN+rVV10": -0.33, "optB88-vdW": -0.24, "RPBE": -0.34}}, {"step": "2 H* → H2*", "times": "6", "rev-vdW-DF2": [0.11, 0.74, 6.3, 7.6, 8.5], "r²SCAN+rVV10": [0.14, 0.79, 5.8, 7.2, 8.2], "optB88-vdW": [0.07, 0.74, 6.3, 7.6, 8.6], "RPBE": [-0.01, 0.69, 6.8, 8.0, 8.9], "bonds_at_the_saddle": "H–H 1.36 Å", "log10_prefactor": 14.1}, {"step": "H2* → H2(g)", "times": "6", "rev-vdW-DF2": [0.38, 0.38, 11.3, 11.9, 12.2], "r²SCAN+rVV10": [0.42, 0.42, 10.9, 11.5, 12.0], "optB88-vdW": [0.36, 0.36, 11.6, 12.1, 12.4], "RPBE": [0.17, 0.17, 13.0, 13.1, 13.1], "log10_prefactor": 15.2}]}]}, "competing_reactions": {"fastest_steps_of_each_reactant_and_ligand": {"TiI4*": [{"step": "TiI4* → TiI3* + I*", "values": "as above"}, {"step": "TiI4* + Si* → TiI3* + SiI*", "rev-vdW-DF2": [0.05, 0.21, 10.0, 10.4, 10.7], "r²SCAN+rVV10": [0.02, 0.29, 9.1, 9.7, 10.1], "optB88-vdW": [0.01, 0.22, 9.9, 10.3, 10.6], "RPBE": [-0.16, 0.34, 8.6, 9.3, 9.7], "bonds_at_the_saddle": "Ti–I 3.24 Å, I–Si 3.19 Å", "log10_prefactor": 12.3}, {"step": "TiI4* + SiI3* → TiI3* + SiI4*", "note": "In DFT further bonds parted beyond its top.", "rev-vdW-DF2": [0.08, 0.43, 8.1, 8.8, 9.4], "r²SCAN+rVV10": [0.03, 0.45, 7.8, 8.7, 9.2], "optB88-vdW": [0.12, 0.51, 7.1, 8.1, 8.8], "RPBE": [0.17, 0.71, 5.0, 6.3, 7.3], "bonds_at_the_saddle": "Ti–I 3.58 Å, I–Si 3.63 Å", "log10_prefactor": 12.6}, {"step": "TiI4* → TiI4(g)", "rev-vdW-DF2": [3.12, 3.12, -14.9, -9.2, -5.4], "r²SCAN+rVV10": [3.07, 3.07, -14.3, -8.8, -5.0], "optB88-vdW": [3.03, 3.03, -13.9, -8.4, -4.7], "RPBE": [1.05, 1.05, 7.2, 9.0, 10.2], "log10_prefactor": 18.2}], "SiH2I2*": [{"step": "SiH2I2* → SiH2I* + I*", "note": "Its lowest proposed path had no saddle. Any further barrier is the height of a pose on that path over the lowest one.", "rev-vdW-DF2": [-0.34, 0.08, 11.9, 12.1, 12.2], "r²SCAN+rVV10": [-0.32, 0.13, 11.3, 11.6, 11.8], "optB88-vdW": [-0.36, 0.0, 13.0, 12.9, 12.9], "RPBE": [-0.3, 0.04, 12.3, 12.4, 12.5], "log10_prefactor": 12.8}, {"step": "SiH2I2* → SiHI2* + H*", "values": "as above"}, {"step": "SiH2I2* → SiH2I2(g)", "rev-vdW-DF2": [2.08, 2.08, -4.6, -0.9, 1.7], "r²SCAN+rVV10": [2.03, 2.03, -4.1, -0.4, 2.1], "optB88-vdW": [2.01, 2.01, -3.9, -0.3, 2.2], "RPBE": [0.77, 0.77, 9.4, 10.7, 11.6], "log10_prefactor": 17.4}]}, "the_precursor_alone": {"about": "One dose and purge of the precursor on the clean face at 400 °C, in rev-vdW-DF2's simulation.", "gases_given_off_less_taken_up_per_nm2": {"TiI4(g)": -1.9, "TiI3(g)": 0.73, "I2(g)": 0.0071}, "left_on_each_nm2": {"I*": 1.9, "TiI3*": 1.2, "Si*": 0.32}, "doubt": "For its gases to leave at 400 °C, the model's crowding has to weaken their binding: TiI3's by at least 1.2 eV. On a real face they may stay, or react in another way.", "one_of_its_routes": "TiI4(g) → TiI3* + I*", "steps": [{"step": "TiI4(g) → TiI4*", "values": "as above"}, {"step": "TiI4* → TiI3* + I*", "values": "as above"}]}, "by_thermodynamics": {"about": "Each reactant's most favourable overall reaction by itself or with the film, whatever its rate, among the calculated solids and this network's gases, by rev-vdW-DF2's free energy at 300 °C.", "TiI4": "none", "SiH2I2": {"reaction": "2 TiSi(s) + SiH2I2(g) → 3/2 TiSi2(s) + 1/2 TiI4(g) + H2(g)", "electronic energy, and free energy at 200, 300 and 400 °C with each gas at 1 bar, in eV": {"rev-vdW-DF2": [-0.52, -0.76, -0.81, -0.85], "r²SCAN+rVV10": [-0.37, -0.62, -0.66, -0.71], "optB88-vdW": [-0.37, -0.61, -0.66, -0.7], "RPBE": [-0.33, -0.62, -0.67]}}}, "decomposition_in_the_gas": {"method": "Single points in Gaussian bases in our DFT code, on PBE0-D3(BJ) structures, for the single steps that a search with the learned potential OrbMol-v2 found likeliest. Saddles have transition-state theory's rates, and bonds that break without one a ceiling, from rejoining at every collision. The rates are for 10 Pa of the vapour in 100 Pa of N2, and are forward ones alone, so less is lost where the products rejoin. Surfaces, chains and routes of several steps aren't counted, and can be far faster. Against 5 measured rates of silanes' and aluminium alkyls' eliminations at high pressure, the rates were off by a mean factor of 18.1 in ωB97M-V, 19.8 in PBE0-D3(BJ) and 86.0 in r²SCAN-D4. As free-energy barriers, in ωB97M-V, 8 differences between them of over 0.2 eV (0.68 on average) were 29% off, and 100% had the right sign. So ωB97M-V missed our pass mark (tenfold, with differences under 50% off and 85% right in sign). No transition metal's rate was checked, nor the slowing at low pressure. These rates aren't in the simulation.", "TiI4": {"fastest_at_400_°C": "TiI4 → TiI3 + I", "doubts": ["Some of these results are doubtful; see the notes after them."], "log10 of a ceiling on the calculated channels' forward rate per second at 200, 300 and 400 °C": {"ωB97M-V": [-5.8, -2.7, -0.6], "PBE0-D3(BJ)": [-9.5, -5.7, -3.1], "r²SCAN-D4": [-12.3, -7.9, -4.9], "ωB97M(2)": [-12.8, -8.3, -5.2], "CCSD(T)": [-11.4, -7.2, -4.3]}, "notes_on_the_results": {"doubts": ["ωB97M-V's energy of TiI4 → TiI3 + I is 59 kJ/mol below CCSD(T)'s 280 (both electronic), so the main value is unsure."]}}, "SiH2I2": {"fastest_at_400_°C": "SiH2I2 → SiHI + HI", "log10 of the calculated channels' forward rate per second at 200, 300 and 400 °C": {"ωB97M-V": [-13.2, -8.7, -5.7], "PBE0-D3(BJ)": [-14.2, -9.5, -6.2], "r²SCAN-D4": [-14.1, -9.3, -6.1], "ωB97M(2)": [-13.8, -9.3, -6.1], "CCSD(T)": [-13.5, -9.0, -5.8]}}}}, "simulated_growth": {"about": "Simulated every 25 °C. Growth is the metal's atoms a nm² in the last cycle, and counts from 0.15. It's unlimited, as in chemical vapour deposition, if it's over 30 or if a dose of the precursor by itself still deposits over a quarter as much after 200 to 1,900 s of it, on the shared steps, which lack any traps or routes that this cycle's add. That deposit may then still be changing, by tenfold or more. What one reactant deposits otherwise is named at about that share, and etching is a net loss of the metal. Such rates assume an endless supply of gas. Self-limited growth needn't be saturated, since the cycle may clear the residues that stop a reactant by itself. A window is where growth is self-limited, the metal's share of the deposit is within 9 at.% of the film's, the precursor doesn't go on depositing with its residues, and no foreign solid is named. One is named only if it's favoured at the end of every dose (in unlimited growth, of the precursor's), among the elements and the incomplete set of compounds, nearly all binary, that were calculated. The face also has to hold over one atom a nm² of each of its foreign elements, even if only in whole ligands, so a solid may be favoured within a window too. Of several, the one that gains most for each of its atoms is named, though another may be more stable. Where the cycles swing, and no solid passes that test in all of them, one that passes it in over half of them is named. All four functionals put every checked deposition from a halide, a carbonyl or RuO4 too far uphill, by about half of its enthalpy's mean size, so a lack of growth, or etching, may be false even where they agree.", "rev-vdW-DF2": {"outcomes": {"50 to 525 °C": "no growth of TiSi", "550 °C": "self-limited growth, off the film's composition", "575 °C": "no growth of TiSi; a dose converts or removes nearly all of the main solid within reach, so the amounts may depend on that assumed depth", "600 to 650 °C": "etching; a dose converts or removes nearly all of the main solid within reach, so the amounts may depend on that assumed depth"}, "°C": [100, 150, 200, 250, 300, 350, 400], "Ti in a cycle": [0, 0, 0, 0, 0, 0, 0], "Si in a cycle": [0, 0, 0, 0, 0, 0, 0], "Ti from the precursor alone": [0, 0, 0, 0, 0, 0, 0], "at_400_°C_where_the_cycles_give_no_growth": {"left_on_each_nm2": {"Si*": 15, "I*": 1.7, "TiI3*": 1.4}, "most_limiting_step": "SiI* + I* → SiI2*, in the dose and purge of TiI4. Its barrier on the bare face is 0.01 eV. Made ten times faster both ways, it raises the growth a few cycles later from 0.00041 to 0.00094, the most of 19 tried that pile up no residue. Over the last 20 of 200 more cycles the mean growth is 0.00094 with that haste, and 0.00041 without."}}, "r²SCAN+rVV10": {"outcomes": {"50 to 475 °C": "no growth of TiSi", "500 to 525 °C": "no growth of TiSi; a dose converts or removes nearly all of the main solid within reach, so the amounts may depend on that assumed depth", "550 to 650 °C": "etching; a dose converts or removes nearly all of the main solid within reach, so the amounts may depend on that assumed depth"}, "°C": [100, 150, 200, 250, 300, 350, 400], "Ti in a cycle": [0, 0, 0, 0, 0, 0, 0], "Si in a cycle": [0, 0, 0, 0, 0, 0, 0], "Ti from the precursor alone": [0, 0, 0, 0, 0, -0.0055, -0.042], "where_the_layer_swings_from_cycle_to_cycle_so_that_the_last_ones'_mean_is_given": "350 to 375 °C", "at_400_°C_where_the_cycles_give_no_growth": {"left_on_each_nm2": {"Si*": 15, "I*": 4.1}, "most_limiting_step": "TiI* → Ti* + I*, in the dose and purge of TiI4. Its barrier on the bare face is 1.16 eV. Made ten times faster both ways, it raises the growth a few cycles later from 2.4e-05 to 0.00023, the most of 18 tried that pile up no residue. Over the last 20 of 200 more cycles the mean growth is 0.00023 with that haste, and 2.4e-05 without. It makes a bare adatom, which real growth may not need."}}, "optB88-vdW": {"outcomes": {"50 to 450 °C": "no growth of TiSi", "475 to 525 °C": "no growth of TiSi; a dose converts or removes nearly all of the main solid within reach, so the amounts may depend on that assumed depth", "550 to 650 °C": "etching; a dose converts or removes nearly all of the main solid within reach, so the amounts may depend on that assumed depth"}, "°C": [100, 150, 200, 250, 300, 350, 400], "Ti in a cycle": [0, 0, 0, 0, 0, 0, 0], "Si in a cycle": [0, 0, 0, 0, 0, 0, 0], "Ti from the precursor alone": [0, 0, 0, 0, 0, 0, -0.0053], "where_the_layer_swings_from_cycle_to_cycle_so_that_the_last_ones'_mean_is_given": "375 °C", "at_400_°C_where_the_cycles_give_no_growth": {"left_on_each_nm2": {"Si*": 15, "I*": 1.9, "TiI3*": 1.2}, "most_limiting_step": "TiI* → Ti* + I*, in the dose and purge of TiI4. Its barrier on the bare face is 1.04 eV. Made ten times faster both ways, it raises the growth a few cycles later from 0.0008 to 0.008, the most of 16 tried that pile up no residue. Over the last 20 of 200 more cycles the mean growth is 0.0081 with that haste, and 0.00079 without. It makes a bare adatom, which real growth may not need."}}, "RPBE": {"°C": [100, 150, 200, 250, 300, 350, 400], "Ti in a cycle": [0, 0, 0, 0, 0, 0, 0], "Si in a cycle": [0, 0, 0, 0, 0, 0, 0], "Ti from the precursor alone": [0, 0, 0, 0, -0.0096, -0.053, "etches all within reach"], "at_400_°C_where_the_cycles_give_no_growth": {"left_on_each_nm2": {"Si*": 14}}}, "rev-vdW-DF2, if every adsorbate crowds every other": {"50 to 475 °C": "no growth of TiSi", "500 °C": "self-limited growth, off the film's composition", "525 to 600 °C": "no growth of TiSi", "625 to 650 °C": "etching; a dose converts or removes nearly all of the main solid within reach, so the amounts may depend on that assumed depth"}, "rev-vdW-DF2, if a metal atom can join or leave the film with one halogen, as at a kink": {"50 to 300 °C": "no growth of TiSi", "325 to 550 °C": "self-limited growth, off the film's composition", "575 to 650 °C": "etching; a dose converts or removes nearly all of the main solid within reach, so the amounts may depend on that assumed depth"}}, "simulated_window_up_to_400_°C": {"rev-vdW-DF2": "none", "r²SCAN+rVV10": "none", "optB88-vdW": "none", "RPBE": "none", "agreement": "No functional has one.", "rev-vdW-DF2, if every adsorbate crowds every other": "none", "rev-vdW-DF2, if a metal atom can join or leave the film with one halogen, as at a kink": "none"}}